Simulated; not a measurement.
{"formula": "YRhPt4", "space_group": "Cmmm", "property": "optical response and colour of a metal", "method": {"name": "r²SCAN", "program": "dft", "known_error": "In our tests on 21 metals, its reflectance near 633 nm missed the measured one by 4 percentage points in the median, but by 19 to 28 in copper, TiN and AuAl₂, and in an earlier test by 38 in VN."}, "notes": ["The spectrum is that of independent particles, without local fields or spin–orbit coupling. The free electrons' damping isn't calculated, but taken as 0.1 eV. The transitions between bands are smeared by 0.1 eV, and their lifetimes, which would smooth peaks and dips, are left out.", "A reflectance is a flat surface's at normal incidence, and the colour is that of its mirror reflection in daylight. They and ε are means over polarisations. The film is free-standing and has that mean ε, and the sunlight is AM1.5G. The sphere is far smaller than the wavelength, and a value for a range is a mean over photon energy.", "The lowest plasmon is taken as the first energy at which ε₁ rises through zero with an ε₂ under 2, or under 5 if that zero is sharp. The strongest peak of energy loss can lie far higher. Over 8 eV ε₁ often grazes zero, so the plasmon can be many eV wide, and another zero could have counted. Its energy hasn't been tested against measurement."], "structure": {"cell": {"a": 5.306, "b": 9.091, "c": 4.408}, "sites": [["Y", "2a", 0, 0, 0], ["Pt", "4f", 0.25, 0.25, 0.5], ["Pt", "4i", 0, 0.3367, 0], ["Rh", "2c", 0.5, 0, 0.5]], "relaxed_in": "r²SCAN", "starting_structure": "a guess, made by putting other elements into a known structure and scaling its cell"}, "values": {"unscreened_plasma_energy_of_free_electrons_eV": 4.99, "least_unscreened_plasma_energy_over_polarisations_eV": 4.34, "polarisation_of_plasmon_and_onset": "along c", "lowest_plasmon_eV": 21.55, "interband_onset_eV": null, "reflectance_percent": {"450 nm": 61, "550 nm": 63, "633 nm": 66, "650 nm": 67}, "permittivity_at_633_nm": {"ε1": -11, "ε2": 21}, "interband_ε2": {"0.5 eV": 108, "0.75 eV": 71, "1 eV": 62, "1.25 eV": 38, "1.5 eV": 32, "2 eV": 21, "3 eV": 12, "5 eV": 7.3}, "plasmonic_quality_−ε1/ε2_at_633_nm": 0.53, "colour_CIELAB": {"L*": 83, "a*": 2, "b*": 2, "C*": 3}, "sunlight_absorbed_by_an_opaque_piece_percent": 31, "daylight_through_a_10_nm_film_percent": 21, "width_of_hyperbolic_range_eV": 0.0, "absorption_of_a_small_sphere_in_water_um2_per_um3": {"400 to 700 nm": 14, "700 to 1350 nm": 3.4}, "mean_interband_ε2_from_800_to_2500_nm": 58}, "ground_state": {"method": "r²SCAN", "program": "dft", "energy_above_hull_meV_per_atom": 29, "magnetic_order": "none"}, "notes_on_the_results": {"notes": ["The free electrons' plasma energy is 4.99 eV (4.3 along a, 4.5 along b and 5.9 along c). The plasmon is given for light polarised along c, where the crystal conducts best. That polarisation's ε₁ first rises through zero at 6.66 eV, but with an ε₂ of 2.9 that is too damped to count as a plasmon. With such a loss a zero counts only if its width is under a fifth of its energy, and this one's width is 1.59 eV. The lowest zero that is sharp, or has little loss, is the plasmon at 21.55 eV.", "For light polarised along c, the ε₂ of the transitions between bands is already over 1 at 0.3 eV, the lowest energy that is looked at, so no onset is given. A clear window, in which it stays under 1 just above the plasmon, is looked for only where the plasmon lies under 5 eV.", "At 633 nm, by axis, ε is −5.4 + 25i along a, −8.5 + 17i along b and −20 + 21i along c. Depending on the polarisation, it reflects 62% along a, 63% along b and 75% along c, a contrast of 13 points.", "The absorption of a small sphere of it in water has no strong, clear peak between 0.5 and 5 eV, but rises to 75 μm² per μm³ by 5 eV. The sphere's plasmon needs ε₁ near −3.5 and a small ε₂.", "From 7.37 eV to 8 eV, the highest that is looked at, ε₁ is negative for one polarisation and positive for another, and that is the widest of several such stretches. But to count as hyperbolic it has to be larger in size than ε₂ in both, and no such range is 0.05 eV wide. Within that stretch it comes nearest at 7.63 eV, where ε is −0.61 + 3.7i along a, −0.22 + 3.6i along b and 0.51 + 3.1i along c."]}, "run_times": {"this_property": ["r²SCAN single point with independent-particle optics (6 atoms, 576 k-points, 144-point k-mesh for the optics, 113 bands, k·p interpolation between the k-points): 66 s on 4 vCPUs (AMD EPYC)."]}}